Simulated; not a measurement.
{"title": "A matched pair for the selective deposition of HfO₂: Hf(MeCp)₂Me(OMe), with AcOH as the inhibitor, on Cu(111) and on SiO₂", "precursor": "Hf(MeCp)₂Me(OMe) [methoxo(methyl)bis(methylcyclopentadienyl)hafnium]", "inhibitor": "AcOH [acetic acid]", "co-reactant": "H₂O [water]", "series": ["Selective deposition: each precursor, after AcOH [acetic acid], on two surfaces. The first is bare Cu(111), and the second is amorphous SiO₂ with 4.1 OH per nm²", "Selective deposition: Hf(MeCp)₂Me(OMe) [methoxo(methyl)bis(methylcyclopentadienyl)hafnium], after each inhibitor, on two surfaces. The first is bare Cu(111), and the second is amorphous SiO₂ with 4.1 OH per nm²"], "method": "Plane-wave PAW DFT, on periodic slabs. Learned potentials quenched any glass and proposed the poses and paths, and r²SCAN+rVV10 refined the lowest, so it gives the structures, bond lengths and charges. The other functionals' energies are single points on those structures, with hybrids only where the slab has a gap. A lower pose or path may exist, and only a few sorts of first reaction were searched. On a layer those were up to three sorts at what is left of the surface, and one attack on the inhibitor.", "known_errors": "Such calculations failed our test of whether they predict a measured selectivity. A kinetic rule, which we fixed beforehand, turned their energies into a call of growth on one surface, on the other, or with no selectivity. It was right for 22 of 50 published cases (44%), where always saying “no selectivity” is right for 25. Of the 25 selective cases it got 6 and had 3 backwards, and it called 9 of the other 25 selective. Where all the functionals agreed it was right for 19 of 38. On 24 further cases it got 11, as does that same guess. This tests the slabs, the energies and that rule together, and says nothing of any one energy's accuracy. The simpler comparisons of rates that are given here weren't tested themselves, and neither they nor the methods' agreement should be read as a forecast of whether or where a film grows. Each surface is one small, ideal patch, which is taken to stay as it is. A rate is that of the most reactive site that was found, however scarce, so a face with few such sites can seem as reactive as one with many. Steps, grain boundaries, dirt, later reactions, the precursor's decomposition in the gas and the growth of nuclei are left out, so a ratio of first steps' rates isn't a film's selectivity. This method's transition states missed our check against measurements: r²SCAN+rVV10 put 18 of 19, mostly of small molecules on silicon and metals, lower against the gas than experiments do, and was off by 0.38 eV on average (76% of their mean size, or 3.7 decades in a rate at 250 °C), and rev-vdW-DF2 by 0.30 eV (59%). A second check judged r²SCAN+rVV10's mean errors by pass marks that we fixed beforehand. Its measurements are mostly of small molecules, and its desorptions mostly of weakly bound ones, near 200 K. The 55 free-energy barriers to desorption from metals were 22% off, mostly too high, which passes, but is no better than guessing one value for all (rev-vdW-DF2 was 30% off, mostly too low, and misses). Without Au and Ag r²SCAN+rVV10's error is 32%, which would miss. The 31 on bare oxides and graphite were 18% off, which passes (rev-vdW-DF2 was 29% off, and misses). The 20 prefactors of desorption were 1.5 decades off, mostly too high, which only just passes, but is no better than guessing one value for all. The 16 free-energy barriers to a first reaction on metals were 26% off, mostly too low, which misses (rev-vdW-DF2 was 26% off, mostly too low, and misses). The 14 free-energy barriers to a layer's decomposition on metals were 51% off, mostly too high, which misses, and is no better than guessing one value for all (rev-vdW-DF2 was 50% off, and misses). The worst was four times too high, in a perfect layer that left its fragments no free site, and 3 more layers gave no value. The 10 chances that a precursor reacts at a collision were 4.2 decades off, too high in 8, which misses, and is no better than guessing one value for all (rev-vdW-DF2 was 4.0 decades off, too high in 8, and misses). About half of those references are our estimates from the dose that saturates a face, whereas the calculation is for its best site. The 12 chances that H₂ or CH₄ reacts at a collision with a metal were 1.6 decades off, too high in 12, which passes (rev-vdW-DF2 was 1.0 decades off, too high in 10, and passes). The 43 full layers' densities were 27% off, which misses. On metals the outcome was right for 42 of 43 molecules that react on heating, and 18 of 27 that leave whole, which misses. Another 5 of its slowest cases hadn't ended. No rate was checked for a precursor of Mo, Ru or Hf, on a native oxide, or for any precursor on a layer. The SiO₂ slab isn't in its lowest form. The values here count from the slab as it was prepared, unless they say otherwise.", "definitions": "Energies are electronic ones, in eV, with no zero-point term. A binding energy, a top and a reaction energy count from the surface and the molecule apart, and are negative where they lie lower. A reaction's top is its highest saddle, or what stands in for one, and its products may lie higher still. Its barrier is that top above the whole molecule's bound state, as it's given. No barrier was searched between that state and the gas or a path's start, so the desorption barrier is taken as the binding's size. A reaction's values are those of the site where its path was followed, and its product may lie lower at another. A table of the fastest reaction's rates takes each method's own fastest at each temperature. But on a layer each reaction's way in from the gas was followed too, and gives the top where it's the harder step. A layer's loss counts from the intact layer, with any co-reactant apart. It's that of one of the better-held molecules, so a weaker one may go sooner, and the last ones later. A method that has no value for it is given r²SCAN+rVV10's in the fates. Those and the uptakes are a freshly dosed layer's, before any co-reactant. A star marks what is bound to the surface, and ·H a molecule or ligand that has taken up a hydrogen.", "rates": {"about": "Rates are by transition-state theory, from each named method's energies on r²SCAN+rVV10's structures, with a value for each temperature. The spread is the range of the methods' logarithms. rev-vdW-DF2 and optB88-vdW are close kin, so their agreement shows little. Gases are ideal, with their translation, rigid rotation, symmetry number and spin. Calculated vibrations are r²SCAN+rVV10's harmonic ones, of the whole molecule and of the surface's light atoms that it engages. A small imaginary one counts as real, and any under 50 cm⁻¹ is raised to that. Estimated vibrations come from a rule of ours, which turns a gas's rigid motions into soft vibrations and is fitted to calculated ones, so their prefactors are only typical ones. On 919 calculated states, most of them outside that fit, it misses the free energy's thermal part by 12% on average (about 13-fold in a rate at 280 °C), and by far more with bulky ligands, so it's shifted to match a like calculated state where there is one. For a bulky precursor that is bonded or reacting on an insulator's layer, that shift instead comes from fits of ours to how tightly its structure is held, made on about 4,000 calculated states. With each face left out in turn, they miss those states' thermal part by 5% on average (about threefold in a rate at 250 °C). They're less sure in the most crowded states, and at a top that is no saddle. On a conductor's layer the same fits are used, and are less sure, since they were made on insulators. They're corrected there by half of their mean miss on the clean face, for that precursor or else for others. Every site is taken to cover 0.2 nm², to match the calculated one, to ignore its neighbours and to trap each molecule that strikes it while it's empty. Desorption follows from that by detailed balance. “At once” marks a constant over kT/h, about 10¹³ s⁻¹, where this theory fails and no spread is given. A reaction's rate is how fast an unreacted site is converted for good, if that were its only reaction. A product can fall back until its by-product leaves, or until a further step uses it up, which is assumed to take a second. Only the time that a site spends unreacted is counted, so a rate can exceed that step's. A layer's group that leaves as a molecule counts as lost only once it's in the gas. An H atom that splits off an arriving molecule on a metal is assumed not to return. The rate includes the wait for a molecule, so it can't exceed the collisions, and methods that all reach that limit may still differ on the barrier. Tunnelling, other conformers and a weakly bound molecule's free gliding are left out, so the spread isn't the whole error. These are single steps on an ideal face, and not rates of growth.", "celsius": [150, 250, 350], "pressures_Pa": {"precursor": 10, "inhibitor": 100, "co-reactant": 100}}, "surfaces": {"Cu(111)": {"is": "bare Cu(111)", "work_function_eV": {"r²SCAN+rVV10": 4.94}}, "SiO₂": {"is": "amorphous SiO₂ with 4.1 OH per nm²", "note": "This is one patch of 1.5 nm² of one glass, whose sites differ from each other and from other patches'. It has strained small rings, and hollows about 5 Å deep.", "its_form_here": "These are the values of another form of the surface, 0.02 eV below the prepared one in r²SCAN+rVV10, to which it relaxed once a molecule was taken off.", "slab's_band_edges_from_the_vacuum_eV": {"r²SCAN+rVV10": {"highest_filled": -7.93, "lowest_empty": -1.73}, "HSE06-D3(BJ)": {"highest_filled": -8.87, "lowest_empty": -1.54}}}}, "precursor_on_the_clean_surfaces": {"Cu(111)": {"cell": "1.48 nm², 108 atoms before the gas, 3×3 k-points and 540 eV", "whole_molecule": {"held_by": "no bond or hydrogen bond, going by distances", "shortest_distances_Å": {"its H to the face's Cu": 1.98}, "bader_charge_of_the_bound_molecule_e": 0.03, "binding_energy_eV": {"r²SCAN+rVV10": -1.19, "rev-vdW-DF2": -0.87, "optB88-vdW": -1.08, "spread": "0.32 eV (27%)"}, "vibrations": "calculated", "desorption": {"log10_prefactor_per_second_at_250_C": 18.1, "log10_rate_constant_per_second": {"r²SCAN+rVV10": [4.6, 7.2, 9.0], "rev-vdW-DF2": [8.3, 10.2, 11.5], "optB88-vdW": [5.9, 8.3, 9.8], "spread": [3.7, 3.0, 2.5]}}}, "fastest_reaction_by_r²SCAN+rVV10_at_250_C": {"equation": "Hf(MeCp)₂Me(OMe) → C₁₄H₁₉HfO* + H*, by C–H scission", "doubts": ["Some of these results are doubtful; see the notes after them."], "sort": "scission of one of its C–H bonds", "lengths_at_its_top_Å": {"C–H, parting": 1.7}, "bader_charge_of_the_gas's_atoms_at_its_end_e": -0.62, "barrier_eV": {"r²SCAN+rVV10": 1.13, "rev-vdW-DF2": 1.34, "optB88-vdW": 1.42, "spread": "0.29 eV (26%)"}, "reaction_energy_eV": {"r²SCAN+rVV10": -1.23, "rev-vdW-DF2": -0.53, "optB88-vdW": -0.6, "spread": "0.70 eV (57%)"}, "vibrations": "calculated", "log10_prefactor_per_second_at_250_C": 10.9, "notes_on_the_results": {"doubts": ["By r²SCAN+rVV10 at 250 °C its H could return within a second, so its rate holds only if that H is carried off.", "Its reaction energy is that of a lower form of the product, to which no way was calculated."]}}, "log10_rate_of_the_fastest_reaction_per_site_per_second": {"r²SCAN+rVV10": [-1.3, -1.9, -2.1], "rev-vdW-DF2": [-7.6, -6.8, -6.2], "optB88-vdW": [-6.1, -5.6, -5.2], "spread": [6.3, 4.9, 4.1]}, "other_reactions": [{"equation": "Hf(MeCp)₂Me(OMe) → Hf(MeCp)₂(OMe)* + Me*", "doubts": ["Some of these results are doubtful; see the notes after them."], "r²SCAN+rVV10": {"reaction_energy_eV": -1.2}, "notes_on_the_results": {"doubts": ["Its top is a constrained structure, and no saddle.", "At 250 °C its product mostly falls back."]}}]}, "SiO₂": {"cell": "1.45 nm², 101 atoms before the gas, 1×1 k-points and 540 eV", "whole_molecule": {"held_by": "1 hydrogen bond between its O and the face's H", "shortest_distances_Å": {"its O to the face's H": 1.56}, "its_most_stretched_bond": "Hf–O, by 4%", "bader_charge_of_the_bound_molecule_e": 0.09, "binding_energy_eV": {"r²SCAN+rVV10": -1.55, "rev-vdW-DF2": -1.45, "optB88-vdW": -1.84, "HSE06-D3(BJ)": -1.7, "ωB97M-V": -1.61, "spread": "0.39 eV (25%)"}, "vibrations": "calculated", "desorption": {"log10_prefactor_per_second_at_250_C": 20.0, "log10_rate_constant_per_second": {"r²SCAN+rVV10": [2.6, 6.0, 8.2], "rev-vdW-DF2": [3.8, 6.9, 9.0], "optB88-vdW": [-0.9, 3.1, 5.8], "HSE06-D3(BJ)": [0.8, 4.5, 6.9], "ωB97M-V": [1.9, 5.4, 7.7], "spread": [4.7, 3.8, 3.2]}}}, "fastest_reaction_by_r²SCAN+rVV10_at_250_C": {"equation": "O–H* + Hf(MeCp)₂Me(OMe) → O–Hf(MeCp)₂(OMe)* + CH₄", "doubts": ["Some of these results are doubtful; see the notes after them."], "sort": "exchange of its Me with the face's O–H", "lengths_at_its_top_Å": {"O–H, parting": 1.29, "Hf–C, parting": 2.41, "H–C, forming": 1.38, "Hf–O, forming": 3.57}, "barrier_eV": {"r²SCAN+rVV10": 0.81, "rev-vdW-DF2": 0.73, "optB88-vdW": 0.78, "HSE06-D3(BJ)": 0.91, "ωB97M-V": 1.0, "spread": "0.27 eV (33%)"}, "reaction_energy_with_the_by_product_in_the_gas_eV": {"r²SCAN+rVV10": -2.88, "rev-vdW-DF2": -2.74, "optB88-vdW": -3.15, "HSE06-D3(BJ)": -2.94, "ωB97M-V": -2.95, "spread": "0.41 eV (14%)"}, "desorption_barrier_of_the_by_product_eV": "The products lie under 0.1 eV higher apart than where the path ended, which may be a strained state.", "vibrations": "calculated and estimated", "log10_prefactor_per_second_at_250_C": 12.4, "notes_on_the_results": {"doubts": ["Another proposed path, which might be lower, came to nothing in DFT."]}}, "log10_rate_of_the_fastest_reaction_per_site_per_second": {"r²SCAN+rVV10": [3.4, 3.3, 2.2], "rev-vdW-DF2": [3.9, 3.1, 2.1], "optB88-vdW": [3.7, 4.1, 4.0], "HSE06-D3(BJ)": [2.4, 3.6, 2.7], "ωB97M-V": [2.5, 2.9, 1.7], "spread": [1.5, 1.2, 2.3]}, "other_reactions": [{"equation": "O–H* + Hf(MeCp)₂Me(OMe) → O–Hf(MeCp)₂Me* + MeOH", "r²SCAN+rVV10": {"reaction_energy_with_the_by_product_in_the_gas_eV": -1.07}}]}}, "inhibitor_on_the_clean_surfaces": {"Cu(111)": {"cell": "0.88 nm², 64 atoms before the gas, 4×4 k-points and 540 eV", "whole_molecule": {"held_by": "1 bond between its O and the face's Cu", "shortest_distances_Å": {"its O to the face's Cu": 2.08}, "bader_charge_of_the_bound_molecule_e": -0.03, "binding_energy_eV": {"r²SCAN+rVV10": -0.67, "rev-vdW-DF2": -0.47, "optB88-vdW": -0.52, "spread": "0.20 eV (30%)"}, "vibrations": "calculated", "desorption": {"log10_prefactor_per_second_at_250_C": 16.1, "log10_rate_constant_per_second": {"r²SCAN+rVV10": [9.0, 10.4, 11.3], "rev-vdW-DF2": [11.4, 12.3, 12.9], "optB88-vdW": [10.8, 11.8, 12.5], "spread": [2.4, 1.9, 1.6]}}}, "fastest_reaction_by_r²SCAN+rVV10_at_250_C": {"equation": "AcOH → OAc* + H*, by O–H scission", "doubts": ["Some of these results are doubtful; see the notes after them."], "sort": "scission of its O–H bond", "lengths_at_its_top_Å": {"O–H, parting": 1.51}, "bader_charge_of_the_gas's_atoms_at_its_end_e": -0.95, "barrier_eV": {"r²SCAN+rVV10": 0.68, "rev-vdW-DF2": 0.71, "optB88-vdW": 0.72, "spread": "0.04 eV (6%)"}, "top_eV": {"r²SCAN+rVV10": 0.01, "rev-vdW-DF2": 0.24, "optB88-vdW": 0.2, "spread": "0.23 eV"}, "reaction_energy_eV": {"r²SCAN+rVV10": -1.16, "rev-vdW-DF2": -0.72, "optB88-vdW": -0.79, "spread": "0.44 eV (38%)"}, "vibrations": "calculated", "log10_prefactor_per_second_at_250_C": 13.1, "notes_on_the_results": {"doubts": ["By r²SCAN+rVV10 at 250 °C its H could return within a second, so its rate holds only if that H is carried off."]}}, "log10_rate_of_the_fastest_reaction_per_site_per_second": {"r²SCAN+rVV10": [3.5, 3.2, 3.1], "rev-vdW-DF2": [0.8, 1.0, 1.2], "optB88-vdW": [1.3, 1.4, 1.6], "spread": [2.7, 2.2, 1.9]}, "other_reactions": [{"equation": "AcOH → C₂H₃O₂* + H*, by C–H scission", "r²SCAN+rVV10": {"reaction_energy_eV": -0.23}}]}, "SiO₂": {"cell": "1.45 nm², 101 atoms before the gas, 1×1 k-points and 540 eV", "whole_molecule": {"held_by": "2 hydrogen bonds between its O and the face's H and 1 hydrogen bond between its H and the face's O", "shortest_distances_Å": {"its O to the face's H": 1.74, "its H to the face's O": 1.82}, "bader_charge_of_the_bound_molecule_e": 0.03, "binding_energy_eV": {"r²SCAN+rVV10": -1.1, "rev-vdW-DF2": -1.05, "optB88-vdW": -1.18, "HSE06-D3(BJ)": -1.12, "ωB97M-V": -1.06, "spread": "0.13 eV (12%)"}, "vibrations": "calculated", "desorption": {"log10_prefactor_per_second_at_250_C": 17.8, "log10_rate_constant_per_second": {"r²SCAN+rVV10": [5.9, 8.2, 9.7], "rev-vdW-DF2": [6.5, 8.7, 10.1], "optB88-vdW": [4.9, 7.4, 9.0], "HSE06-D3(BJ)": [5.7, 8.0, 9.6], "ωB97M-V": [6.4, 8.6, 10.0], "spread": [1.6, 1.3, 1.1]}}}, "fastest_reaction_by_r²SCAN+rVV10_at_250_C": {"equation": "OH* + AcOH → OAc* + H₂O", "sort": "condensation of its O–H with the face's O–H group", "lengths_at_its_top_Å": {"O–H, parting": 1.17, "Si–O, parting": 1.78, "H–O, forming": 1.22, "Si–O, forming": 1.84}, "barrier_eV": {"r²SCAN+rVV10": 1.08, "rev-vdW-DF2": 1.09, "optB88-vdW": 1.15, "HSE06-D3(BJ)": 1.16, "ωB97M-V": 1.15, "spread": "0.08 eV (7%)"}, "top_eV": {"r²SCAN+rVV10": -0.02, "rev-vdW-DF2": 0.04, "optB88-vdW": -0.04, "HSE06-D3(BJ)": 0.04, "ωB97M-V": 0.09, "spread": "0.13 eV"}, "reaction_energy_with_the_by_product_in_the_gas_eV": {"r²SCAN+rVV10": 0.02, "rev-vdW-DF2": 0.08, "optB88-vdW": -0.01, "HSE06-D3(BJ)": 0.03, "ωB97M-V": -0.02, "spread": "0.10 eV"}, "the_same_with_the_product_settled_to_a_lower_form_which_the_rates_do_not_use_eV": {"r²SCAN+rVV10": -0.14, "rev-vdW-DF2": -0.14, "optB88-vdW": -0.2, "HSE06-D3(BJ)": -0.17, "ωB97M-V": -0.16, "spread": "0.06 eV (43%)"}, "desorption_barrier_of_the_by_product_eV": {"r²SCAN+rVV10": 0.55, "rev-vdW-DF2": 0.53, "optB88-vdW": 0.59, "HSE06-D3(BJ)": 0.54, "ωB97M-V": 0.48, "spread": "0.11 eV (20%)"}, "vibrations": "calculated", "log10_prefactor_per_second_at_250_C": 12.2}, "log10_rate_of_the_fastest_reaction_per_site_per_second": {"r²SCAN+rVV10": [-0.1, 0.0, 0.0], "rev-vdW-DF2": [-0.7, -0.6, -0.6], "optB88-vdW": [-0.5, 0.1, 0.1], "HSE06-D3(BJ)": [-0.9, -0.6, -0.6], "ωB97M-V": [-1.3, -1.1, -0.9], "spread": [1.2, 1.2, 1.0]}, "other_reactions": [{"equation": "AcOH → OAc* + H*, by O–H scission, opening one of the face's Si–O bonds", "doubts": ["Its top is the highest structure on the lowest way through all that DFT's search calculated, and may be no true saddle.", "Some of these results are doubtful; see the notes after them."], "r²SCAN+rVV10": {"reaction_energy_eV": -0.92}, "notes_on_the_results": {"doubts": ["At 250 °C its product mostly falls back.", "Its top has no imaginary vibration among the atoms that were moved, so it's very flat, or needs more of the face to move."]}}]}}, "inhibitor_layers": {"Cu(111)": {"form": "a layer of C₂H₃O₂ from AcOH, held by O–Cu bonds (AcOH → C₂H₃O₂* + ½ H₂)", "molecules_in_the_cell": 10, "molecules_per_nm2": 6.7, "height_Å": 4.5, "bonds_to_the_face": {"O–Cu": {"for_each_molecule": 2.2, "mean_Å": 2.01}}, "share_of_the_face_hidden_from_above": 0.97, "widest_opening_from_above_Å": 0.6, "widest_opening_with_one_missing_Å": 2.1, "energy_of_adding_the_first_eV": {"r²SCAN+rVV10": -0.81, "rev-vdW-DF2": -0.52, "optB88-vdW": -0.62, "spread": "0.29 eV (36%)"}, "loss_by_heat": {"equation": "C₂H₃O₂* → C₂H₃O* + O*", "doubts": ["An acid's layer on a metal may also decompose by C–H scission, which wasn't searched, and so may go far sooner than this.", "Some of these results are doubtful; see the notes after them."], "top_eV": {"r²SCAN+rVV10": 2.34, "rev-vdW-DF2": 2.34, "optB88-vdW": 2.38, "spread": "0.04 eV (2%)"}, "reaction_energy_eV": {"r²SCAN+rVV10": 2.23, "rev-vdW-DF2": 2.28, "optB88-vdW": 2.32, "spread": "0.09 eV (4%)"}, "vibrations": "calculated and estimated", "log10_rate_of_crossing_its_top_per_molecule_per_second": {"r²SCAN+rVV10": [-14.0, -8.8, -5.3], "rev-vdW-DF2": [-14.0, -8.8, -5.3], "optB88-vdW": [-14.5, -9.2, -5.6], "spread": [0.5, 0.4, 0.3]}, "notes_on_the_results": {"doubts": ["By r²SCAN+rVV10 at 250 °C its product mostly falls back, so its rate of crossing is an upper limit on its decomposing by this path.", "In C₂H₃O₂* → C₂H₃O* + O* nothing was followed to the gas. Its products lie where the path ended, which may be far above their lowest places. So the molecule may decompose nearly as fast as it crosses that top.", "At the top of C₂H₃O₂* → CH₃* + CO₂ one of the face's Cu atoms is pulled 3.0 Å out of it. The top's energy includes that, so it isn't the reaction's on a flat face."]}}, "loss_by_H₂O": {"equation": "C₂H₃O₂* + H₂O → AcOH + OH*", "doubts": ["Some of these results are doubtful; see the notes after them."], "top_eV": {"r²SCAN+rVV10": -0.05, "rev-vdW-DF2": 0.15, "optB88-vdW": 0.13, "spread": "0.20 eV"}, "reaction_energy_with_the_by_product_in_the_gas_eV": {"r²SCAN+rVV10": 0.68, "rev-vdW-DF2": 0.58, "optB88-vdW": 0.72, "spread": "0.14 eV (21%)"}, "vibrations": "calculated", "log10_rate_per_molecule_per_second": {"r²SCAN+rVV10": [-0.4, 0.9, 1.3], "rev-vdW-DF2": [-1.0, -0.6, -0.3], "optB88-vdW": [-1.1, -0.4, -0.1], "spread": [0.7, 1.5, 1.6]}, "notes_on_the_results": {"doubts": ["This is of H₂O's binding. The face has rearranged under the bound molecule, in that 2 of its Cu–O bonds parted. The binding includes that, and no barrier to it was searched for."]}}}, "SiO₂": {"form": "a layer of C₂H₃O₂ from AcOH, held by O–Si bonds, in place of some of the face's OH (AcOH + OH* → C₂H₃O₂* + H₂O)", "molecules_in_the_cell": 5, "molecules_per_nm2": 3.4, "height_Å": 2.2, "bonds_to_the_face": {"O–Si": {"for_each_molecule": 1.0, "mean_Å": 1.65}}, "hydrogen_bonds": {"the face's O–H to its O": {"for_each_molecule": 0.2, "mean_Å": 1.73}}, "share_of_the_face_hidden_from_above": 0.6, "widest_opening_from_above_Å": 4.5, "widest_opening_with_one_missing_Å": 7.0, "face's_protons_left_in_the_cell": {"O–H": 1}, "energy_of_adding_the_first_eV": {"r²SCAN+rVV10": -0.14, "rev-vdW-DF2": -0.14, "optB88-vdW": -0.2, "HSE06-D3(BJ)": -0.17, "ωB97M-V": -0.16, "spread": "0.06 eV (43%)"}, "loss_by_heat": {"equation": "C₂H₃O₂* + H* → AcOH", "doubts": ["Some of these results are doubtful; see the notes after them."], "top_eV": {"r²SCAN+rVV10": 1.04, "rev-vdW-DF2": 0.92, "optB88-vdW": 0.96, "HSE06-D3(BJ)": 1.13, "ωB97M-V": 1.04, "spread": "0.21 eV (20%)"}, "reaction_energy_with_the_by_product_in_the_gas_eV": {"r²SCAN+rVV10": 1.58, "rev-vdW-DF2": 1.35, "optB88-vdW": 1.54, "HSE06-D3(BJ)": 1.57, "ωB97M-V": 1.6, "spread": "0.25 eV (16%)"}, "vibrations": "calculated", "log10_rate_per_molecule_per_second": {"r²SCAN+rVV10": [0.2, 3.3, 5.2], "rev-vdW-DF2": [2.6, 4.8, 6.3], "optB88-vdW": [0.8, 3.9, 5.8], "HSE06-D3(BJ)": [0.0, 2.8, 4.6], "ωB97M-V": [0.0, 3.3, 5.2], "spread": [2.6, 2.0, 1.7]}, "notes_on_the_results": {"doubts": ["The step C₂H₃O₂* + H* → AcOH uses up a cell's 1 remaining acidic H, so by itself it can take at most 1 of its 5 molecules, and only thins the layer.", "The layer is crowded, in that its weakest molecule gains 0.3 eV less than a lone one in r²SCAN+rVV10. Any one molecule's loss can relieve that, so a fast loss may only thin the layer."]}}, "loss_by_H₂O": {"equation": "C₂H₃O₂* + H₂O → AcOH + OH*", "doubts": ["Some of these results are doubtful; see the notes after them."], "top_eV": {"r²SCAN+rVV10": -0.09, "rev-vdW-DF2": -0.03, "optB88-vdW": -0.02, "HSE06-D3(BJ)": 0.04, "ωB97M-V": 0.1, "spread": "0.19 eV"}, "reaction_energy_with_the_by_product_in_the_gas_eV": {"r²SCAN+rVV10": 0.1, "rev-vdW-DF2": 0.1, "optB88-vdW": 0.23, "HSE06-D3(BJ)": 0.15, "ωB97M-V": 0.18, "spread": "0.13 eV (130%)"}, "vibrations": "calculated", "log10_rate_per_molecule_per_second": {"r²SCAN+rVV10": [2.2, 2.0, 1.9], "rev-vdW-DF2": [1.5, 1.4, 1.3], "optB88-vdW": [1.3, 1.3, 1.2], "HSE06-D3(BJ)": [0.7, 0.7, 0.8], "ωB97M-V": [-0.1, 0.1, 0.3], "spread": [2.3, 1.9, 1.6]}, "notes_on_the_results": {"doubts": ["One of its bonds parts where no saddle was located, so its saddle is that of another stage.", "The layer is crowded, in that its weakest molecule gains 0.3 eV less than a lone one in r²SCAN+rVV10. Any one molecule's loss can relieve that, so a fast loss may only thin the layer."]}}}}, "precursor_on_a_full_layer": {"Cu(111)": {"cell": "1.48 nm², with 178 atoms in the slab and its layer, 2×2 k-points and a cutoff of 540 eV", "not_searched": ["The clean face's reaction Hf(MeCp)₂Me(OMe) → C₁₄H₁₉HfO* + H*, by C–H scission wasn't searched here."], "whole_molecule": {"held_by": "no bond or hydrogen bond, going by distances", "shortest_distances_Å": {"its O to an inhibitor's H": 2.62}, "height_of_its_Hf_above_the_undisturbed_layer's_highest_heavy_atom_Å": 3.9, "bader_charge_of_the_bound_molecule_e": 0.0, "binding_energy_eV": {"r²SCAN+rVV10": -0.6, "rev-vdW-DF2": -0.52, "optB88-vdW": -0.8, "spread": "0.28 eV (47%)"}, "vibrations": "estimated", "desorption": {"log10_rate_constant_per_second": {"r²SCAN+rVV10": ["at once", "at once", "at once"], "rev-vdW-DF2": ["at once", "at once", "at once"], "optB88-vdW": [10.6, 12.2, "at once"]}}}, "fastest_reaction_by_r²SCAN+rVV10_at_250_C": {"equation": "[C₂H₃O₂]* + Hf(MeCp)₂Me(OMe) → Me* + [C₂H₃O₂]Hf(MeCp)₂(OMe)*, where the inhibitor's group is in square brackets", "doubts": ["Its way in between the inhibitors wasn't followed all the way from the gas, and may have a higher point.", "Some of these results are doubtful; see the notes after them."], "sort": "an attack at the O that anchors the inhibitor, with a ligand going to the face's Cu", "lengths_at_its_top_Å": {"Hf–C, parting": 2.53, "Hf–O, forming": 2.21}, "reaction_energy_eV": {"r²SCAN+rVV10": -0.83, "rev-vdW-DF2": -0.84, "optB88-vdW": -1.04, "spread": "0.21 eV (25%)"}, "vibrations": "estimated", "log10_prefactor_per_second_at_250_C": 10.1, "notes_on_the_results": {"doubts": ["Its saddle wasn't followed down to the reactants and the products.", "Its product is a neutral HfC₁₅H₂₀O₃ with no bond to the face or the layer, which could desorb. That wasn't calculated, so its rate isn't that of anything's staying, and leaves out any escape before that product falls back."]}}, "log10_rate_of_the_fastest_reaction_per_site_per_second": {"r²SCAN+rVV10": [-24.3, -21.1], "rev-vdW-DF2": [-31.6, -26.7, -23.4], "optB88-vdW": [-26.7, -22.5, -19.6]}, "other_reactions": [{"equation": "Hf(MeCp)₂Me(OMe) → Hf(MeCp)₂(OMe)* + Me*", "doubts": ["Its way in between the inhibitors wasn't followed all the way from the gas, and may have a higher point.", "Some of these results are doubtful; see the notes after them."], "r²SCAN+rVV10": {"reaction_energy_eV": 0.79}, "notes_on_the_results": {"doubts": ["Its saddle wasn't followed down to the reactants and the products.", "Its product has a HfC₁₃H₁₇O with no bond to the face or the layer. Whether that would stay wasn't calculated.", "The search moved inhibitors by up to 2.3 Å across the face, and the energies include that. No barrier to those moves was calculated, so the layer may block more than this shows.", "The single point of the reaction's top lies 0.09 eV below the run that made its structure, so the two are probably in different electronic states."]}}]}, "SiO₂": {"note": "These take the layer as given, though r²SCAN+rVV10 doesn't show it to stay at 150 or 250 or 350 °C.", "cell": "1.45 nm², with 126 atoms in the slab and its layer, 1×1 k-points and a cutoff of 540 eV", "whole_molecule": {"held_by": "no bond or hydrogen bond, going by distances", "shortest_distances_Å": {"its H to an inhibitor's O": 2.38}, "height_of_its_Hf_above_the_undisturbed_layer's_highest_heavy_atom_Å": 1.2, "bader_charge_of_the_bound_molecule_e": 0.02, "binding_energy_eV": {"r²SCAN+rVV10": -0.87, "rev-vdW-DF2": -0.76, "optB88-vdW": -1.13, "HSE06-D3(BJ)": -0.91, "ωB97M-V": -0.98, "spread": "0.37 eV (43%)"}, "vibrations": "estimated", "desorption": {"log10_prefactor_per_second_at_250_C": 18.8, "log10_rate_constant_per_second": {"r²SCAN+rVV10": [9.7, 11.5, 12.6], "rev-vdW-DF2": [11.0, 12.5, "at once"], "optB88-vdW": [6.6, 8.9, 10.5], "HSE06-D3(BJ)": [9.2, 11.1, 12.3], "ωB97M-V": [8.4, 10.4, 11.7], "spread": [4.4, 3.6, null]}}}, "fastest_reaction_by_r²SCAN+rVV10_at_250_C": {"equation": "O–H* + Hf(MeCp)₂Me(OMe) → O–Hf(MeCp)₂(OMe)* + CH₄", "sort": "exchange of its Me with the face's O–H", "lengths_at_its_top_Å": {"O–H, parting": 1.24, "Hf–C, parting": 2.51, "H–C, forming": 1.42, "Hf–O, forming": 3.49}, "reaction_energy_with_the_by_product_in_the_gas_eV": {"r²SCAN+rVV10": -0.86, "rev-vdW-DF2": -0.68, "optB88-vdW": -1.16, "HSE06-D3(BJ)": -0.66, "ωB97M-V": -0.87, "spread": "0.50 eV (58%)"}, "desorption_barrier_of_the_by_product_eV": {"r²SCAN+rVV10": 0.15, "rev-vdW-DF2": 0.14, "optB88-vdW": 0.19, "HSE06-D3(BJ)": 0.17, "ωB97M-V": 0.17, "spread": "0.05 eV (33%)"}, "vibrations": "calculated and estimated", "log10_prefactor_per_second_at_250_C": 11.5}, "log10_rate_of_the_fastest_reaction_per_site_per_second": {"r²SCAN+rVV10": [-13.3, -11.5, -10.2], "rev-vdW-DF2": [-15.1, -12.9, -11.3], "optB88-vdW": [-10.6, -9.2, -8.3], "HSE06-D3(BJ)": [-15.5, -13.2, -11.7], "ωB97M-V": [-13.7, -11.7, -10.4], "spread": [4.9, 4.0, 3.4]}, "other_reactions": [{"equation": "[C₂H₃O₂]* + Hf(MeCp)₂Me(OMe) → Me* + [C₂H₃O₂]Hf(MeCp)₂(OMe), where the inhibitor's group is in square brackets", "doubts": ["Some of these results are doubtful; see the notes after them."], "r²SCAN+rVV10": {"reaction_energy_with_the_by_product_in_the_gas_eV": -0.68}, "notes_on_the_results": {"doubts": ["Its saddle wasn't followed down to the reactants and the products."]}}]}}, "precursor_on_a_layer_with_one_molecule_missing": {"Cu(111)": {"cell": "1.48 nm², with 171 atoms in the slab and its layer, 2×2 k-points and a cutoff of 540 eV", "doubts": ["Some of these results are doubtful; see the notes after them."], "not_searched": ["The clean face's reaction Hf(MeCp)₂Me(OMe) → C₁₄H₁₉HfO* + H*, by C–H scission wasn't searched here."], "whole_molecule": {"held_by": "no bond or hydrogen bond, going by distances", "shortest_distances_Å": {"its H to an inhibitor's O": 2.41}, "height_of_its_Hf_above_the_undisturbed_layer's_highest_heavy_atom_Å": 3.6, "bader_charge_of_the_bound_molecule_e": 0.01, "binding_energy_eV": {"r²SCAN+rVV10": -0.77, "rev-vdW-DF2": -0.58, "optB88-vdW": -0.89, "spread": "0.31 eV (40%)"}, "vibrations": "estimated", "desorption": {"log10_prefactor_per_second_at_250_C": 18.8, "log10_rate_constant_per_second": {"r²SCAN+rVV10": [10.9, 12.4, "at once"], "rev-vdW-DF2": ["at once", "at once", "at once"], "optB88-vdW": [9.4, 11.2, 12.4]}}}, "fastest_reaction_by_r²SCAN+rVV10_at_250_C": {"equation": "[C₂H₃O₂]* + Hf(MeCp)₂Me(OMe) → Me* + [C₂H₃O₂]Hf(MeCp)₂(OMe)*, where the inhibitor's group is in square brackets", "doubts": ["Some of these results are doubtful; see the notes after them."], "sort": "an attack at the O that anchors the inhibitor, with a ligand going to the face's Cu", "lengths_at_its_top_Å": {"Hf–C, parting": 2.48, "Hf–O, forming": 2.36}, "barrier_eV": {"r²SCAN+rVV10": 1.3, "rev-vdW-DF2": 1.5, "optB88-vdW": 1.4, "spread": "0.20 eV (15%)"}, "top_eV": {"r²SCAN+rVV10": 0.53, "rev-vdW-DF2": 0.92, "optB88-vdW": 0.5, "spread": "0.42 eV (79%)"}, "reaction_energy_eV": {"r²SCAN+rVV10": -1.06, "rev-vdW-DF2": -0.83, "optB88-vdW": -1.14, "spread": "0.31 eV (29%)"}, "vibrations": "estimated", "log10_prefactor_per_second_at_250_C": 10.3, "notes_on_the_results": {"doubts": ["Its saddle wasn't followed down to the reactants and the products."]}}, "log10_rate_of_the_fastest_reaction_per_site_per_second": {"r²SCAN+rVV10": [-11.5, -10.2, -9.3], "rev-vdW-DF2": [-16.2, -14.0, -12.5], "optB88-vdW": [-11.1, -9.9, -9.0], "spread": [5.1, 4.1, 3.5]}, "other_reactions": [{"equation": "Hf(MeCp)₂Me(OMe) → Hf(MeCp)₂(OMe)* + Me*", "doubts": ["Some of these results are doubtful; see the notes after them."], "r²SCAN+rVV10": {"reaction_energy_eV": 0.33}, "notes_on_the_results": {"doubts": ["At 250 °C its product mostly falls back.", "Its saddle wasn't followed down to the reactants and the products.", "Its product has a HfC₁₃H₁₇O with no bond to the face or the layer. Whether that would stay wasn't calculated.", "The search moved inhibitors by up to 2.2 Å across the face, and the energies include that. No barrier to those moves was calculated, so the layer may block more than this shows."]}}], "notes_on_the_results": {"doubts": ["The search moved inhibitors by up to 1.7 Å across the face, and the energies include that. No barrier to those moves was calculated, so the layer may block more than this shows."]}}, "SiO₂": {"note": "These take the layer as given, though r²SCAN+rVV10 doesn't show it to stay at 150 or 250 or 350 °C.", "cell": "1.45 nm², with 121 atoms in the slab and its layer, 1×1 k-points and a cutoff of 540 eV", "whole_molecule": {"held_by": "hydrogen bonding of its O to the face's H", "shortest_distances_Å": {"its O to the face's H": 1.62}, "height_of_its_Hf_above_the_undisturbed_layer's_highest_heavy_atom_Å": 0.1, "bader_charge_of_the_bound_molecule_e": 0.06, "binding_energy_eV": {"r²SCAN+rVV10": -1.07, "rev-vdW-DF2": -0.98, "optB88-vdW": -1.34, "HSE06-D3(BJ)": -1.11, "ωB97M-V": -1.15, "spread": "0.36 eV (34%)"}, "vibrations": "estimated", "desorption": {"log10_prefactor_per_second_at_250_C": 18.8, "log10_rate_constant_per_second": {"r²SCAN+rVV10": [7.3, 9.5, 11.0], "rev-vdW-DF2": [8.4, 10.4, 11.8], "optB88-vdW": [4.2, 7.0, 8.8], "HSE06-D3(BJ)": [6.8, 9.1, 10.7], "ωB97M-V": [6.4, 8.8, 10.3], "spread": [4.2, 3.4, 3.0]}}}, "fastest_reaction_by_r²SCAN+rVV10_at_250_C": {"equation": "O–H* + Hf(MeCp)₂Me(OMe) → O–Hf(MeCp)₂(OMe)* + CH₄", "sort": "exchange of its Me with the face's O–H", "lengths_at_its_top_Å": {"O–H, parting": 1.29, "Hf–C, parting": 2.39, "H–C, forming": 1.34, "Hf–O, forming": 3.15}, "barrier_eV": {"r²SCAN+rVV10": 1.13, "rev-vdW-DF2": 1.04, "optB88-vdW": 1.03, "HSE06-D3(BJ)": 1.14, "ωB97M-V": 1.22, "spread": "0.19 eV (17%)"}, "top_eV": {"r²SCAN+rVV10": 0.05, "rev-vdW-DF2": 0.07, "optB88-vdW": -0.3, "HSE06-D3(BJ)": 0.02, "ωB97M-V": 0.07, "spread": "0.37 eV"}, "reaction_energy_with_the_by_product_in_the_gas_eV": {"r²SCAN+rVV10": -2.08, "rev-vdW-DF2": -2.0, "optB88-vdW": -2.39, "HSE06-D3(BJ)": -2.2, "ωB97M-V": -2.18, "spread": "0.39 eV (19%)"}, "desorption_barrier_of_the_by_product_eV": {"r²SCAN+rVV10": 0.17, "rev-vdW-DF2": 0.15, "optB88-vdW": 0.23, "HSE06-D3(BJ)": 0.15, "ωB97M-V": 0.19, "spread": "0.08 eV (47%)"}, "vibrations": "calculated and estimated", "log10_prefactor_per_second_at_250_C": 13.0}, "log10_rate_of_the_fastest_reaction_per_site_per_second": {"r²SCAN+rVV10": [-2.5, -2.4, -2.3], "rev-vdW-DF2": [-2.7, -2.6, -2.5], "optB88-vdW": [1.4, 1.0, 0.5], "HSE06-D3(BJ)": [-2.2, -2.2, -2.1], "ωB97M-V": [-2.3, -2.6, -2.5], "spread": [4.1, 3.6, 3.0]}, "other_reactions": [{"equation": "O–H* + Hf(MeCp)₂Me(OMe) → O–Hf(MeCp)₂Me* + MeOH", "r²SCAN+rVV10": {"reaction_energy_with_the_by_product_in_the_gas_eV": -0.46}}, {"equation": "[C₂H₃O₂]* + Hf(MeCp)₂Me(OMe) → Me* + [C₂H₃O₂]Hf(MeCp)₂(OMe), where the inhibitor's group is in square brackets", "doubts": ["Some of these results are doubtful; see the notes after them."], "r²SCAN+rVV10": {"top_eV": 1.05, "reaction_energy_with_the_by_product_in_the_gas_eV": -0.7}, "notes_on_the_results": {"doubts": ["Its saddle wasn't followed down to the reactants and the products."]}}]}}, "comparison": {"about": "These are calculated steps on ideal slabs, and no forecast of whether or where a film grows, even where the methods agree. A rule that we built on such steps called 22 of 50 published cases of selective deposition rightly (44%), where always saying “no selectivity” gets 25. What follows comes from the same states as the rates above. The precursor's uptake is how often an empty site gains it for at least a second. Where the bound molecule stays that long, every collision is assumed to count, less any that a calculated saddle before that state turns back. Otherwise it's the collisions times the chance of its likeliest reaction that leaves its central atom there. It has a range where a product can fall back or carry that atom off, or where the whole molecule, if it ignored its neighbours, would fill most sites but leaves within a second, as the further step that uses that state up takes a second or no time. Where r²SCAN+rVV10 has a by-product leave within that second, its calculated exit is the further step, and gives no range. By our own criterion the inhibitor stays where a lone molecule takes the layer's form within 100 s at 100 Pa, and then can't return to the gas within a second. A form that loses an H to a metal, or an acidic one to a bare metallic nitride's N or a metal's adsorbed O (whose hop to the metal is assumed), stays instead unless it's over 0.2 eV uphill in free energy, with that H adsorbed or gone as H₂ at 0.1 Pa, and always where we lack the H's energy. The layer is then taken to be complete, unless heat removes one of its molecules, or takes one over the top of a scission on a metal (other than a β hydrogen's), within a second, which may only thin it, and the precursor then has no rate. Nor has it where a form that wouldn't last crosses such a top, or loses one of two fragments other than H, sooner than it returns to the gas. Otherwise, where no form stays the surface is taken to be clean, though a few molecules may still break there, and where only another form does, whose layer wasn't calculated, the precursor has no rate. A layer is full by our own cut-off on what a further molecule gains, and a missing molecule's site is as it was before the inhibitor came. Further bonds, cross-links and reactions of a molecule's leftover ligands are left out, and only a few sorts of loss were searched. A form that has given off a by-product is assumed not to return, though on a hydroxylated oxide it might, by taking a neighbouring OH's proton.", "the_inhibitor's_fate": {"Cu(111)": {"note": "These leave out a possible way of decomposing, which wasn't searched.", "r²SCAN+rVV10": ["stays", "stays", "stays"], "rev-vdW-DF2": ["stays", "stays", "stays but may not fill its layer"], "optB88-vdW": ["stays", "stays", "stays"]}, "SiO₂": {"r²SCAN+rVV10": ["is thinned by heat", "is thinned by heat", "is thinned by heat"], "rev-vdW-DF2": ["is thinned by heat", "is thinned by heat", "is thinned by heat"], "optB88-vdW": ["is thinned by heat", "is thinned by heat", "is thinned by heat"], "HSE06-D3(BJ)": ["stays", "is thinned by heat", "is thinned by heat"], "ωB97M-V": ["is thinned by heat", "is thinned by heat", "is thinned by heat"]}}, "log10_of_the_precursor's_uptake_on_Cu(111)_over_that_on_SiO₂": {"without the inhibitor": {"r²SCAN+rVV10": ["-5.2 to 0.0", "-5.1 to -0.1", "-4.3 to 0.0"], "rev-vdW-DF2": ["-11.7 to -3.4", "-10.0 to -3.3", "-8.3 to -2.7"], "optB88-vdW": ["-10.3 to -2.1", "-9.7 to -3.1", "-9.2 to -3.6"], "spread": [6.5, 4.9, 4.9]}}, "at_250_C": {"the inhibitor": "By r²SCAN+rVV10, on Cu(111) the inhibitor stays, and on SiO₂ it is thinned by heat. On Cu(111) the layer's form lasts only if the H that it loses is carried off. On Cu(111) H₂O removes a better-held molecule of the layer in about 10^-1 s (C₂H₃O₂* + H₂O → AcOH + OH*, +0.7 eV). What that leaves can differ from the calculated gap. On Cu(111) the layer may decompose far sooner than calculated, by a scission that wasn't searched. On SiO₂ heat removes a better-held molecule of the layer in about 10^-3 s (C₂H₃O₂* + H* → AcOH, +1.6 eV), but that uses up the acidic H, and so only thins it. What that leaves can differ from the calculated gap. On SiO₂ H₂O removes a better-held molecule of the layer in very roughly 10^-2 s (C₂H₃O₂* + H₂O → AcOH + OH*, +0.1 eV). What that leaves can differ from the calculated gap.", "without the inhibitor": "By r²SCAN+rVV10, on Cu(111) the precursor is taken up by reacting (Hf(MeCp)₂Me(OMe) → C₁₄H₁₉HfO* + H*, by C–H scission), at about 10^-2 s⁻¹, or at very roughly 10^3 s⁻¹ if the product of another path (Hf(MeCp)₂Me(OMe) → Hf(MeCp)₂(OMe)* + Me*), which can fall back, is used up at once. On Cu(111) that holds only if the H that it loses doesn't return. On SiO₂ the precursor is taken up by reacting (O–H* + Hf(MeCp)₂Me(OMe) → O–Hf(MeCp)₂(OMe)* + CH₄), at about 10^3 s⁻¹. Its calculated uptake is left undecided between the two by r²SCAN+rVV10, but at least tenfold faster on SiO₂ by rev-vdW-DF2 and optB88-vdW."}}}